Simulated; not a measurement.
{"formula": "NaEuCl4", "space_group": "P2/c", "property": "magnetic ordering temperature, exchange couplings and magnons", "method": {"name": "r²SCAN+U (U = 5.4 eV on Eu) linear response, with a classical Monte Carlo", "program": "The DFT code and UppASD 6.0.2", "known_error": "Our tests had too few crystals with such spins to give its error."}, "notes": ["These values belong to the calculated collinear order, which may well not be the real one, and another order would have others.", "The spins are turned slightly, with all the electrons free to relax, and the energy is mapped on E = −Σ J e·e over pairs of unit vectors, so a positive J favours parallel spins.", "The response is on a k-mesh of 54 points, with 132 empty bands and a smearing of 0.05 eV.", "The Curie–Weiss temperature is much rougher than an ordering temperature, and can have the wrong sign where couplings compete.", "With the same couplings, quantum spins S would have mean-field and Curie–Weiss temperatures (S + 1)/S times as large as these classical ones.", "The model leaves out the spins' dipolar energy, which matters where they order at a few kelvin.", "With a U the couplings and magnons may still be too strong. Classical spins order too low, which can hide that in the temperature.", "The remaining notes are on the crystal's structure and ground state.", "r²SCAN puts Eu's filled 4f levels too high, which narrows the gap of a compound of divalent Eu or closes it, and its volume can be 5% too small. It also binds trivalent Eu too weakly, by about 0.6 eV for each Eu atom beyond its usual error, in our test against measurement.", "Beside the open 4f shell of trivalent Ce, Eu or Yb, the gap in r²SCAN+rVV10 usually opens at the 4f levels, and was 4 to 8 times too narrow in our tests on five oxides.", "r²SCAN+rVV10 can choose the wrong magnetic order, or give one to a crystal that really has none."], "caution": "Some of these results are doubtful; see the notes after them.", "structure": {"cell": {"a": 6.414, "b": 7.399, "c": 6.859, "beta": 90.53}, "sites": [["Na", "2e", 0, 0.1554, 0.25], ["Eu", "2f", 0.5, 0.6714, 0.25], ["Cl", "4g", 0.2455, 0.1034, 0.5734], ["Cl", "4g", 0.2627, 0.406, 0.07]], "relaxed_in": "r²SCAN+rVV10", "starting_structure": "a guess, made by putting other elements into another crystal's structure, and relaxing or resizing it with learned potentials"}, "values": {"curie_temperature_K": null}, "ground_state": {"method": "r²SCAN+rVV10", "program": "dft", "energy_above_hull_meV_per_atom": 77, "magnetic_order": "ferromagnetic", "kind_of_order_is_decided_in_this_method": false}, "notes_on_the_results": {"notes": ["None of the figures below is given as a value, since its Eu has the moment of the trivalent ion, whose real orbital moment cancels its spin, so that the real crystal may lack the model's spins on Eu.", "In this calculation it is an insulator. Its spins are Eu 5.99 μB, with what they induce around them.", "The chief couplings in meV, each with the first atom's number of such neighbours: Eu–Eu −0.10 (2 at 4.27 Å), +0.03 (2 at 5.95 Å), −0.03 (2 at 7.40 Å), −0.04 (2 at 8.73 Å).", "All of one atom's couplings add up to: Eu −0.25 meV. The model fades them out between 7 and 14 Å, and each sum is of the faded ones, though the chief couplings are given whole.", "Cooled in UppASD, the model ends in another collinear order, 0.32 meV per spin below this order. In that state the Eu–Eu pairs at 4.27 Å that are parallel in this order have a mean cosine of −1.00, and the Eu–Eu pairs at 8.73 Å that are parallel in this order have a mean cosine of −1.00.", "In a classical Monte Carlo (UppASD) the cooled state orders at 1.1 K, against 1.5 K in mean field. That state isn't the collinear order that was calculated. Couplings from small turns may not hold so far from the calculated order, so they suggest only that turning some spins would lower it. The Curie–Weiss temperature is −0.96 K for these classical spins.", "In our tests this response put near neighbours' couplings up to about 4 meV too far in favour of the order that it started from. With couplings as weak as these, that can decide whether the order is stable, and raise its temperature and its magnons' energies and speeds.", "The remaining notes are on the crystal's structure and ground state.", "Another structure of this formula, one from the Materials Project in space group P-1, lies 31 meV per atom below the crystal.", "Its Eu has a moment of about 6 μB, which marks it as trivalent, or nearly so. The real trivalent ion has no moment in its ground state, since its orbital moment, which is left out here, cancels its spin. r²SCAN+rVV10 also puts its one empty majority-spin 4f level at or just above the Fermi level, which closes any real gap or makes it far too narrow.", "The magnetic order is undecided, since the lowest states are too close to rank with confidence.", "The gap depends on the order: in r²SCAN+rVV10 and on the same k-points, another state, with opposed spins and no net moment, has a gap that is 0.17 eV wider."]}, "run_times": {"this_property": ["r²SCAN+U single point (12 atoms, 48 k-points, spin-polarised, light settings): 19 s on 4 vCPUs (Intel Xeon).", "r²SCAN+U single point with exchange couplings (12 atoms, 54 k-points, spin-polarised): 4.0 min on 16 vCPUs (Intel Xeon).", "UppASD, classical Heisenberg Monte Carlo temperature scan with the model's ground state (2 spins and 66 couplings per cell, supercells of some thousands of spins): 44 s on 16 vCPUs (AMD EPYC).", "Together these used 77 vCPU-minutes."]}}